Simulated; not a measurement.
{"formula": "Ac4Cu3GaO12", "space_group": "Im-3m", "property": "relaxed structure and formation energy", "method": {"name": "r²SCAN", "program": "dft", "known_error": "On oxides and halides in our tests, it missed measured formation enthalpies by 0.07 eV per atom and volumes by 1% on average."}, "notes": ["A learned potential took the relaxation's first steps, and DFT finished it. No distortion of lower symmetry was looked for, except any that an order of spins or orbitals brings, so the crystal may be unstable against one.", "The values with spin–orbit coupling rest on a further run, with no atom moved and the spins started along c. All the others leave it out.", "The hull is built from a list of measured and predicted phases of these elements, in the same method. Most of those were relaxed by a learned potential and then loosely by DFT, which in a few left the potential's cell as it was.", "In our tests the cohesive energies of 22 transition metals missed by 0.4 eV per atom on average, and a compound carries its elements' errors in proportion.", "The states at the Fermi level are averaged over about 0.1 eV.", "A label such as O1 counts that element's sites, in the structure's order.", "The formation energy is relative to fcc Cu, α-Ga, fcc Ac and O₂ molecules.", "Our list of phases has no other structure of this formula, so none was compared.", "Actinium has no stable isotope, so this crystal is radioactive.", "Without a U, r²SCAN can turn an insulating oxide or halide with moments into a metal.", "r²SCAN can give a metal moments that are too large, or that the real one lacks, and can choose the wrong order."], "structure": {"cell": {"a": 7.849}, "sites": [["Cu", "6b", 0, 0.5, 0.5], ["Ga", "2a", 0, 0, 0], ["Ac", "8c", 0.25, 0.25, 0.25], ["O", "12d", 0.25, 0, 0.5], ["O", "12e", 0.2499, 0, 0]], "relaxed_in": "r²SCAN", "before_relaxation": {"source": "a calculated one from the Alexandria database", "space_group": "Im-3m", "cell": {"a": 7.911}, "sites": [["Cu", "6b", 0, 0.5, 0.5], ["Ga", "2a", 0, 0, 0], ["Ac", "8c", 0.25, 0.25, 0.25], ["O", "12d", 0.25, 0, 0.5], ["O", "12e", 0.2499, 0, 0]]}}, "values": {"formation_energy_eV_per_atom": -2.429, "energy_above_hull_meV_per_atom": 20, "cohesive_energy_eV_per_atom": 5.56, "band_gap_eV": 0.0, "states_at_fermi_level_per_eV_per_atom": 0.09, "unenhanced_sommerfeld_coefficient_mJ_per_K2_per_mol_of_atoms": 0.21, "density_g_per_cm3": 9.34, "volume_Å3_per_atom": 12.09, "magnetic_order": "antiferromagnetic", "kind_of_order_is_decided_in_this_method": true, "net_moment_μB_per_formula_unit": 0.0, "formation_energy_with_spin_orbit_eV_per_atom": -2.423, "band_gap_with_spin_orbit_eV": 0.0, "states_at_fermi_level_with_spin_orbit_per_eV_per_atom": 0.09, "dimensions_of_bonding": 3, "is_polar": false, "nearest_neighbours_Å": {"Cu–O": 1.96, "Ga–O": 1.96, "Ac–O": 2.78}, "neighbours": {"Cu": "6 O at 1.96 Å [CuO₆ octahedron]", "Ga": "6 O at 1.96 Å [GaO₆ octahedron]", "Ac": "12 O at 2.78 Å [AcO₁₂ cuboctahedron]", "O1": "2 Cu at 1.96 Å (180° apart) and 4 Ac at 2.78 Å", "O2": "1 Ga at 1.96 Å, 1 Cu at 1.96 Å (Ga–O–Cu 180°) and 4 Ac at 2.78 Å"}, "shortest_distances_of_other_pairs_Å": {"Cu–Ac": 3.4, "Ga–Ac": 3.4, "Cu–Cu": 3.92, "Cu–Ga": 3.92, "Ac–Ac": 3.92}, "lowest_mixture_of_other_formulas": [{"formula": "AcCuO3", "space_group": "Pm-3m", "share_of_atoms": 0.75, "formation_energy_eV_per_atom": -2.277, "structure_is_from": "the Materials Project"}, {"formula": "AcGaO3", "space_group": "Pm-3m", "share_of_atoms": 0.25, "formation_energy_eV_per_atom": -2.963, "structure_is_from": "the Materials Project"}], "energy_above_that_mixture_meV_per_atom": 20}, "notes_on_the_results": {"notes": ["Through its 6 O, Cu shares faces with 8 Ac, and corners with 4 Cu (Cu–O–Cu 180°) and 2 Ga. Through its 6 O, Ga shares faces with 8 Ac, and corners with 6 Cu. Through its 12 O, Ac shares faces with 6 Cu, 2 Ga and 6 Ac, and corners with 12 Ac."]}, "run_times": {"relaxation_and_ground_state": ["The learned potential PET-MAD, first guess at the structure, which DFT may not use (20 atoms): 15 s on 4 vCPUs (AMD EPYC).", "r²SCAN single point, 6 runs (20 atoms): from 16 s (5×5×5 k-mesh, light settings) to 79 s (108 k-points, spin-polarised, light settings) on 4 vCPUs (Intel Xeon), summing to 5.3 min.", "r²SCAN single point, 4 runs (spin-polarised): from 21 s (40 atoms, 54 k-points, light settings) to 2.3 min (40 atoms, 256 k-points) on 16 vCPUs (Intel Xeon), summing to 4.1 min.", "r²SCAN relaxation, 4 runs (20 atoms, 6×6×6 k-mesh, spin-polarised): from 64 s (2 steps) to 2.5 min (5 steps) on 16 vCPUs (Intel Xeon), summing to 6.8 min.", "r²SCAN single point with band energies (40 atoms, 256 k-points, bands at 36 k-points, spin-polarised): 2.2 min on 16 vCPUs (Intel Xeon).", "r²SCAN single point with density of states (40 atoms, 54 k-points, 432-point k-mesh for the density of states, spin-polarised): 50 s on 16 vCPUs (Intel Xeon).", "r²SCAN+SOC single point with density of states (40 atoms, 54 k-points, 432-point k-mesh for the density of states): 37 min on 16 vCPUs (Intel Xeon).", "Together these used 14 vCPU-hours."]}}